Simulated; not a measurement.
{"formula": "La3RhNTe", "space_group": "P2_1/m", "property": "electric field gradients and quadrupole couplings", "method": {"name": "r²SCAN+rVV10", "program": "dft", "known_error": "In our tests on 74 crystals, 83 quadrupole couplings of various elements lay typically 10% from the measured ones, and within 25% four times in five, though small ones can be far off."}, "notes": ["The gradients are for atoms at rest. Vzz is the tensor's principal value of largest size. A coupling is the size of eQVzz/h, for the isotope's tabulated quadrupole moment Q (Stone, IAEA, INDC(NDS)-0833, 2021). A site's number counts its element's sites in the structure's order.", "Spin–orbit coupling is left out, which can move the gradients at and beside Te. In our tests it moved some heavy elements' by next to nothing, and Bi's in Bi₂Se₃ by over half."], "caution": "Some of these results are doubtful; see the notes after them.", "structure": {"cell": {"a": 9.191, "b": 4.201, "c": 9.584, "beta": 103.99}, "sites": [["La", "2e", 0.0668, 0.25, 0.3546], ["La", "2e", 0.3346, 0.25, 0.9796], ["La", "2e", 0.6237, 0.25, 0.345], ["Rh", "2e", 0.1522, 0.25, 0.6424], ["N", "2e", 0.5854, 0.25, 0.1047], ["Te", "2e", 0.6798, 0.25, 0.7251]], "relaxed_in": "r²SCAN+rVV10", "starting_structure": "a calculated one from the Alexandria database"}, "values": {"sites": {"La1": {"Vzz_1e21_V_per_m2": 14.4, "asymmetry": 0.29, "isotope": "139La", "quadrupole_coupling_size_MHz": 71.6, "highest_NQR_line_MHz": 15.2}, "La2": {"Vzz_1e21_V_per_m2": -13.0, "asymmetry": 0.96, "isotope": "139La", "quadrupole_coupling_size_MHz": 65.0, "highest_NQR_line_MHz": 12.6}, "La3": {"Vzz_1e21_V_per_m2": -15.6, "asymmetry": 0.21, "isotope": "139La", "quadrupole_coupling_size_MHz": 77.9, "highest_NQR_line_MHz": 16.6}, "Rh": {"Vzz_1e21_V_per_m2": -6.63, "asymmetry": 0.31}, "N": {"Vzz_1e21_V_per_m2": -1.22, "asymmetry": 0.35, "Vzz_axis": "towards a neighbouring La", "isotope": "14N", "quadrupole_coupling_size_MHz": 0.602, "highest_NQR_line_MHz": 0.504}, "Te": {"Vzz_1e21_V_per_m2": 6.87, "asymmetry": 0.19}}}, "ground_state": {"method": "r²SCAN+rVV10", "program": "dft", "energy_above_hull_meV_per_atom": 112, "magnetic_order": "none"}, "notes_on_the_results": {"notes": ["By Löwdin's projections, N's p orbital along the axis of Vzz holds 1.36 electrons, and the two across it 1.35 each on average. These counts move charge from anions to cations, so they compare only between sites with like neighbours, and to about 0.03 electron. In our tests an imbalance of under 0.2 electron followed the gradient poorly.", "At La1, La2, La3, Rh and Te, a coarser mesh of k-points may change the gradient by up to a quarter, or by 0.04 × 10²¹ V/m² where it is small.", "Where the asymmetry is near 1, Vzz's sign and axis say little."]}, "run_times": {"this_property": ["r²SCAN+rVV10 single point with electric field gradients, 2 runs (12 atoms): 20 s (252 k-points) and 36 s (528 k-points) on 16 vCPUs (AMD EPYC).", "r²SCAN+rVV10 single point (12 atoms, 252 k-points): 26 s on 16 vCPUs (AMD EPYC).", "Together these used 22 vCPU-minutes."]}}